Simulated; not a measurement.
{"series": "Wet etching by H₂SO₅, as an oxidant, with 3 further water molecules: M(OH)₃–M′H₃", "what_changes": "the elements M and M′", "about": "These values are gathered from the members' own records, and the series may have further members that aren't given here. A pair of members is compared in the methods that have both. The methods disagree on it if two put it in opposite orders, each by more than any stated margin, and it's otherwise too close to tell if one is within that margin. Signs are counted likewise. A percentage is null where the mean size is within the margin. Agreement between methods doesn't show that they're right.", "quantities": [{"quantity": "the free-energy barrier at 25 °C, in kJ/mol, as the largest rise from the separate reactants, their complex or an intermediate", "methods_and_checks": ["Each cluster is a free molecule, whose name gives the bond that breaks after a dash, or as atoms 1 and 2 of its SMILES, and one step's rate isn't a film's etch rate. The functionals' values are def2-TZVPD single points by PySCF 2.15.1, in SMD water unless another continuum is named, on B3LYP-D4's structures, which a learned potential proposed, and with B3LYP-D4's vibrations. Any CCSD(T) is Psi4 1.11's DLPNO, with MP2's correction to the basis limit and ωB97M-V's solvation. The separate reactants are the cluster alone, and the etchant with its waters, each at 1 mol/L but for water, which is pure. Every method's barrier is along the path whose top is the lowest found by ωB97M-V, though it may start from a minimum beside that path, and every method's highest free energy is on that same path, which needn't be the lowest by the other methods. These calculations missed their check against measurements. ωB97M-V's barriers are 13 kJ/mol (17%) off on average for molecules in water, and order 49 of 53 clearly different pairs rightly, but its differences are about as far off as the measured ones are large. Against films' etch rates it's 27 kJ/mol (30%) off for Si, Ge and their compounds, and 44 (54%) too low for metals' oxides. It orders only 24 of 35 clear pairs of films rightly, and wrongly makes nitride faster than silica in dilute HF, and Ge slower than Si in H₂O₂.", "In our oxidations by peroxides, ωB97M-V is on average 14 kJ/mol (about 12% of the barrier) above CCSD(T) at 100 highest saddles whose O–O is over 1.7 Å, by up to 49, but on average level with it at 292 shorter ones. So a barrier with a long O–O is probably too high, and its choice between two mechanisms with unlike O–O lengths is unreliable.", "The products' complex is the lowest oxidised form that was found, which may lie further steps beyond the last saddle.", "The etchant's parts start together, and the cost of bringing them together from a dilute bath is left out."], "members": [{"member": "Si(OH)₃–GeH₃", "note": "Oxidation in several steps. Its zero leaves out the coming together of HSO₅⁻ and H₃O⁺ from a dilute bath, whose free energy is +20 kJ/mol by ωB97M-V at 1 mol/L, from three waters round each.", "ωB97M-V": 84.2, "PBE0-D3(BJ)": 69.2, "r²SCAN-D4": 58.6, "LC-ωPBE-D3(BJ)": 97.9, "ωB97M-V in C-PCM": 97.8}, {"member": "Ge(OH)₃–SiH₃", "note": "Oxidation in several steps. Its zero leaves out the coming together of HSO₅⁻ and H₃O⁺ from a dilute bath, whose free energy is +20 kJ/mol by ωB97M-V at 1 mol/L, from three waters round each.", "ωB97M-V": 70.1, "PBE0-D3(BJ)": 66.1, "r²SCAN-D4": 59.6, "LC-ωPBE-D3(BJ)": 81.1, "ωB97M-V in C-PCM": 74.4}], "agreement": {"margin": 4.0, "all methods": {"on_each_member's_sign": {"agree": 2, "disagree": 0}, "on_each_pair's_order": {"agree": 0, "disagree": 0, "too_close_to_tell": 1}}, "PBE0-D3(BJ) against ωB97M-V": {"on_each_member's_sign": {"agree": 2, "disagree": 0}, "on_each_pair's_order": {"agree": 0, "disagree": 0, "too_close_to_tell": 1}, "mean_difference": -9.5, "mean_absolute_difference_as_percent_of_the_mean_size": 12.3, "mean_absolute_difference_in_changes_between_members_as_percent_of_their_mean_size": 78.0}, "r²SCAN-D4 against ωB97M-V": {"on_each_member's_sign": {"agree": 2, "disagree": 0}, "on_each_pair's_order": {"agree": 0, "disagree": 0, "too_close_to_tell": 1}, "mean_difference": -18.0, "mean_absolute_difference_as_percent_of_the_mean_size": 23.4, "mean_absolute_difference_in_changes_between_members_as_percent_of_their_mean_size": 107.1}, "LC-ωPBE-D3(BJ) against ωB97M-V": {"on_each_member's_sign": {"agree": 2, "disagree": 0}, "on_each_pair's_order": {"agree": 1, "disagree": 0}, "mean_difference": 12.4, "mean_absolute_difference_as_percent_of_the_mean_size": 16.0, "mean_absolute_difference_in_changes_between_members_as_percent_of_their_mean_size": 19.1}, "ωB97M-V in C-PCM against ωB97M-V": {"on_each_member's_sign": {"agree": 2, "disagree": 0}, "on_each_pair's_order": {"agree": 1, "disagree": 0}, "mean_difference": 8.95, "mean_absolute_difference_as_percent_of_the_mean_size": 11.6, "mean_absolute_difference_in_changes_between_members_as_percent_of_their_mean_size": 66.0}}}, {"quantity": "the path's highest free energy above the separate reactants at 25 °C, in kJ/mol", "methods_and_checks": ["Each cluster is a free molecule, whose name gives the bond that breaks after a dash, or as atoms 1 and 2 of its SMILES, and one step's rate isn't a film's etch rate. The functionals' values are def2-TZVPD single points by PySCF 2.15.1, in SMD water unless another continuum is named, on B3LYP-D4's structures, which a learned potential proposed, and with B3LYP-D4's vibrations. Any CCSD(T) is Psi4 1.11's DLPNO, with MP2's correction to the basis limit and ωB97M-V's solvation. The separate reactants are the cluster alone, and the etchant with its waters, each at 1 mol/L but for water, which is pure. Every method's barrier is along the path whose top is the lowest found by ωB97M-V, though it may start from a minimum beside that path, and every method's highest free energy is on that same path, which needn't be the lowest by the other methods. These calculations missed their check against measurements. ωB97M-V's barriers are 13 kJ/mol (17%) off on average for molecules in water, and order 49 of 53 clearly different pairs rightly, but its differences are about as far off as the measured ones are large. Against films' etch rates it's 27 kJ/mol (30%) off for Si, Ge and their compounds, and 44 (54%) too low for metals' oxides. It orders only 24 of 35 clear pairs of films rightly, and wrongly makes nitride faster than silica in dilute HF, and Ge slower than Si in H₂O₂.", "In our oxidations by peroxides, ωB97M-V is on average 14 kJ/mol (about 12% of the barrier) above CCSD(T) at 100 highest saddles whose O–O is over 1.7 Å, by up to 49, but on average level with it at 292 shorter ones. So a barrier with a long O–O is probably too high, and its choice between two mechanisms with unlike O–O lengths is unreliable.", "The products' complex is the lowest oxidised form that was found, which may lie further steps beyond the last saddle.", "The etchant's parts start together, and the cost of bringing them together from a dilute bath is left out."], "members": [{"member": "Si(OH)₃–GeH₃", "ωB97M-V": 84.2, "PBE0-D3(BJ)": 69.2, "r²SCAN-D4": 58.6, "LC-ωPBE-D3(BJ)": 97.9, "ωB97M-V in C-PCM": 97.8}, {"member": "Ge(OH)₃–SiH₃", "ωB97M-V": 70.1, "PBE0-D3(BJ)": 66.1, "r²SCAN-D4": 59.6, "LC-ωPBE-D3(BJ)": 81.1, "ωB97M-V in C-PCM": 74.4}], "agreement": {"margin": 4.0, "all methods": {"on_each_member's_sign": {"agree": 2, "disagree": 0}, "on_each_pair's_order": {"agree": 0, "disagree": 0, "too_close_to_tell": 1}}, "PBE0-D3(BJ) against ωB97M-V": {"on_each_member's_sign": {"agree": 2, "disagree": 0}, "on_each_pair's_order": {"agree": 0, "disagree": 0, "too_close_to_tell": 1}, "mean_difference": -9.5, "mean_absolute_difference_as_percent_of_the_mean_size": 12.3, "mean_absolute_difference_in_changes_between_members_as_percent_of_their_mean_size": 78.0}, "r²SCAN-D4 against ωB97M-V": {"on_each_member's_sign": {"agree": 2, "disagree": 0}, "on_each_pair's_order": {"agree": 0, "disagree": 0, "too_close_to_tell": 1}, "mean_difference": -18.0, "mean_absolute_difference_as_percent_of_the_mean_size": 23.4, "mean_absolute_difference_in_changes_between_members_as_percent_of_their_mean_size": 107.1}, "LC-ωPBE-D3(BJ) against ωB97M-V": {"on_each_member's_sign": {"agree": 2, "disagree": 0}, "on_each_pair's_order": {"agree": 1, "disagree": 0}, "mean_difference": 12.4, "mean_absolute_difference_as_percent_of_the_mean_size": 16.0, "mean_absolute_difference_in_changes_between_members_as_percent_of_their_mean_size": 19.1}, "ωB97M-V in C-PCM against ωB97M-V": {"on_each_member's_sign": {"agree": 2, "disagree": 0}, "on_each_pair's_order": {"agree": 1, "disagree": 0}, "mean_difference": 8.95, "mean_absolute_difference_as_percent_of_the_mean_size": 11.6, "mean_absolute_difference_in_changes_between_members_as_percent_of_their_mean_size": 66.0}}}, {"quantity": "the free energy of the whole reaction with the neutral reagent, between separate molecules with no explicit water at 25 °C, in kJ/mol", "methods_and_checks": ["Each cluster is a free molecule, whose name gives the bond that breaks after a dash, or as atoms 1 and 2 of its SMILES, and one step's rate isn't a film's etch rate. The functionals' values are def2-TZVPD single points by PySCF 2.15.1, in SMD water unless another continuum is named, on B3LYP-D4's structures, which a learned potential proposed, and with B3LYP-D4's vibrations. Any CCSD(T) is Psi4 1.11's DLPNO, with MP2's correction to the basis limit and ωB97M-V's solvation. The separate reactants are the cluster alone, and the etchant with its waters, each at 1 mol/L but for water, which is pure.", "Against eight measured equilibria, ωB97M-V's net reactions are 28 kJ/mol (109%) too favourable for the four in which HF replaces a borate's OH, and 6 (47%) off on average for the rest."], "members": [{"member": "Si(OH)₃–GeH₃", "ωB97M-V": -492.0, "PBE0-D3(BJ)": -470.9, "r²SCAN-D4": -474.9, "LC-ωPBE-D3(BJ)": -489.1, "CCSD(T)": -497.0, "ωB97M-V in C-PCM": -488.3}, {"member": "Ge(OH)₃–SiH₃", "ωB97M-V": -467.0, "PBE0-D3(BJ)": -447.0, "r²SCAN-D4": -451.5, "LC-ωPBE-D3(BJ)": -467.0, "CCSD(T)": -474.2, "ωB97M-V in C-PCM": -469.0}], "agreement": {"margin": 4.0, "all methods": {"on_each_member's_sign": {"agree": 2, "disagree": 0}, "on_each_pair's_order": {"agree": 1, "disagree": 0}}, "PBE0-D3(BJ) against ωB97M-V": {"on_each_member's_sign": {"agree": 2, "disagree": 0}, "on_each_pair's_order": {"agree": 1, "disagree": 0}, "mean_difference": 20.6, "mean_absolute_difference_as_percent_of_the_mean_size": 4.3, "mean_absolute_difference_in_changes_between_members_as_percent_of_their_mean_size": 4.4}, "r²SCAN-D4 against ωB97M-V": {"on_each_member's_sign": {"agree": 2, "disagree": 0}, "on_each_pair's_order": {"agree": 1, "disagree": 0}, "mean_difference": 16.3, "mean_absolute_difference_as_percent_of_the_mean_size": 3.4, "mean_absolute_difference_in_changes_between_members_as_percent_of_their_mean_size": 6.4}, "LC-ωPBE-D3(BJ) against ωB97M-V": {"on_each_member's_sign": {"agree": 2, "disagree": 0}, "on_each_pair's_order": {"agree": 1, "disagree": 0}, "mean_difference": 1.45, "mean_absolute_difference_as_percent_of_the_mean_size": 0.3, "mean_absolute_difference_in_changes_between_members_as_percent_of_their_mean_size": 11.6}, "CCSD(T) against ωB97M-V": {"on_each_member's_sign": {"agree": 2, "disagree": 0}, "on_each_pair's_order": {"agree": 1, "disagree": 0}, "mean_difference": -6.1, "mean_absolute_difference_as_percent_of_the_mean_size": 1.3, "mean_absolute_difference_in_changes_between_members_as_percent_of_their_mean_size": 8.8}, "ωB97M-V in C-PCM against ωB97M-V": {"on_each_member's_sign": {"agree": 2, "disagree": 0}, "on_each_pair's_order": {"agree": 1, "disagree": 0}, "mean_difference": 0.85, "mean_absolute_difference_as_percent_of_the_mean_size": 0.6, "mean_absolute_difference_in_changes_between_members_as_percent_of_their_mean_size": 22.8}}}]}